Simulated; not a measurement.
{"formula": "Al3O3(PO4)", "space_group": "R3m", "property": "dielectric response", "method": {"name": "r²SCAN perturbation theory, at 0 K", "program": "dft", "known_error": "In our tests against measurements, in r²SCAN, electronic permittivities of main-group and closed-shell compounds were typically 4% too high (65 crystals), and static ones under 20 were 4% off (85, mostly measured at room temperature)."}, "notes": ["The indices and the reflectance, at normal incidence, hold well below the gap and above the vibrations, and the polarisability is by Clausius and Mossotti's relation. A single permittivity is a mean over directions, and the single index and the reflectance follow from the mean electronic permittivity. The principal indices are listed lowest first, and the birefringence is their spread.", "Tensors have x along a and y in the plane of a and b, and a Born tensor is that of the atom at its site's listed position, with a row for each direction of the field. An element's sites are numbered in the structure's order.", "The listed frequencies are harmonic, at Γ and transverse, with each degenerate set given once. Stability away from Γ wasn't calculated.", "The static permittivity is for a cell that keeps its shape, so it leaves out any part from a piezoelectric strain.", "The remaining notes are on the crystal's structure and ground state.", "The gap in r²SCAN is typically 20 to 30% too narrow, by our tests."], "structure": {"cell": {"a": 7.701, "c": 6.509}, "sites": [["Al", "9b", 0.1272, 0.8728, 0], ["P", "3a", 0, 0, 0.5832], ["O", "3a", 0, 0, 0.8266], ["O", "9b", 0.2063, 0.7937, 0.7723], ["O", "9b", 0.2245, 0.7755, 0.188]], "relaxed_in": "r²SCAN", "starting_structure": "a calculated one, made by putting other elements into a structure from the Materials Project or the Crystallography Open Database and relaxing it with the learned potential PET-OMat"}, "values": {"static_permittivity": 7.04, "electronic_permittivity": 2.78, "ionic_permittivity": 4.27, "refractive_index": 1.67, "principal_refractive_indices": [1.66, 1.669, 1.669], "birefringence": 0.009, "reflectance_below_the_gap": 0.062, "electronic_polarisability_Å3_per_formula_unit": 9.89, "static_permittivity_tensor": [[7.31, 0, 0], [0, 7.31, 0], [0, 0, 6.51]], "electronic_permittivity_tensor": [[2.79, 0, 0], [0, 2.79, 0], [0, 0, 2.75]], "born_charges_e": [{"site": "Al", "mean": 2.97, "tensor": [[3.1, -0.2, 0.21], [-0.2, 2.86, -0.12], [0.18, -0.11, 2.96]]}, {"site": "P", "mean": 3.76, "tensor": [[3.79, 0, 0], [0, 3.79, 0], [0, 0, 3.69]]}, {"site": "O1", "mean": -1.9, "tensor": [[-1.53, 0, 0], [0, -1.53, 0], [0, 0, -2.64]]}, {"site": "O2", "mean": -1.84, "tensor": [[-1.84, -0.05, 0.3], [-0.05, -1.9, -0.17], [0.36, -0.21, -1.79]]}, {"site": "O3", "mean": -1.75, "tensor": [[-2.19, 0.57, -0.52], [0.57, -1.54, 0.3], [-0.55, 0.32, -1.52]]}], "infrared_active_frequencies_cm-1": [190, 289, 342, 356, 410, 410, 439, 483, 556, 613, 643, 660, 723, 733, 976, 1136, 1193], "permittivity_that_each_adds": [0.25, 0.0, 0.95, 0.02, 0.73, 0.4, 0.01, 0.34, 0.04, 0.09, 0.57, 0.17, 0.33, 0.09, 0.04, 0.04, 0.2], "other_optical_frequencies_cm-1": [85, 373, 633], "highest_polar_longitudinal_frequency_cm-1": 1275}, "ground_state": {"method": "r²SCAN", "program": "dft", "energy_above_hull_meV_per_atom": 18, "magnetic_order": "none"}, "notes_on_the_results": {"notes": ["Of the 4.27 that the ions add to the mean permittivity, 0.95 comes from the vibration at 342 cm⁻¹ (kinetic energy 81% O and 16% Al), 0.73 from that at 410 cm⁻¹ (73% O and 24% Al) and 0.57 from that at 643 cm⁻¹ (81% O and 19% Al). The lowest vibration that adds 0.1 or more is at 190 cm⁻¹ (81% O and 11% Al), and adds 0.25. The polar vibrations' mean frequency, weighted by what each adds and taken over inverse squares, is 400 cm⁻¹.", "The lowest optical vibration's kinetic energy is 90% O, and the highest one's 66% O and 34% P."]}, "run_times": {"this_property": ["r²SCAN DFPT Γ-point phonons, permittivity and Born charges with their ground state (11 atoms, 100 k-points, further k-points of its own for the field's response): 18 s on 16 vCPUs (AMD EPYC)."]}}